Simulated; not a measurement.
{"property": "capture of carriers at a defect's level", "host": "zinc-blende GaAs", "formula": "GaAs", "space_group": "F-43m", "defect": "Ga on a site of As next to Mg on a site of Ga", "symbol": "Ga_As–Mg_Ga", "level": "(-1/-2)", "series": ["Capture at the levels of Ga_As–Mg_Ga in zinc-blende GaAs", "Capture at the (-1/-2) level of Ga_As in zinc-blende GaAs, alone and with a neighbouring defect", "Capture at the (-1/-2) level of Mg_Ga in zinc-blende GaAs, alone and with a neighbouring defect"], "method": "Every value is calculated by DFT, and not measured, in our plane-wave PAW DFT code. Each is under its method's name: the screened hybrid HSE06; DD-r²SCAN, which is r²SCAN with a share of 1/ε∞ = 0.086 of unscreened exact exchange; the middle-range hybrid HISS; or plain r²SCAN, whose gap is too narrow. The cell has 216 sites, on r²SCAN's lattice, with one mean-value k-point and smooth cutoffs centred on 300 eV (HSE06 and HISS) and 360 eV (DD-r²SCAN and r²SCAN). The defect's runs and the band edges take large frozen cores for As. Each charge's start came from a search of many sites, shapes and spins in r²SCAN and HSE06, on an earlier build. HSE06 relaxed those starts. To find two states that a downhill path joins, one charge's structure is then given the other charge and relaxed. Each method relaxed both states at those spins, and followed each along the line through the minima, with closed shells kept unpolarised. Lower electronic states were searched for at both minima's structures, and not at the other points. The points take a looser SCF tolerance than the default, which moved a test's energy by under 0.2 meV. Where the carrier leaves its orbital on the defect, the difference of the two curves is extended as a straight line. Levels have Kumagai and Oba's correction (Phys. Rev. B 89, 195205), and count from that method's own band edges. The ions beyond the cell are added, as a second vibration that a point charge displaces, to the relaxation energies, Huang–Rhys factors, light, barriers and cross-sections. Cross-sections follow Alkauskas, Yan and Van de Walle (Phys. Rev. B 90, 075202), on each method's anharmonic curves. All take HSE06's electron–phonon coupling with the bands within 26 meV of the edge, uncorrected for the cell's charge, and a point charge's Sommerfeld factor at HSE06's harmonic mean mass. That analysis is by our own code. There is no spin–orbit coupling, dispersion term, vibrational entropy or narrowing of the gap by vibrations.", "lab_check": {"result": "This kind missed most of the marks that were set before it was compared with measurements. Only its levels passed. The figures are HSE06's, mostly for Si, Ge and GaN, and no gate oxide or silicon nitride was checked.", "levels": "Passed in HSE06 and DD-r²SCAN, and missed in the other two. 55 of 57 were found, and missed by 0.13 eV on average (10% of the gap), and by up to 0.67. DD-r²SCAN's missed by 0.13, HISS's by 0.18 and r²SCAN's by 0.28. Differences within a host missed by 0.14 eV, which is 90% of their mean size, though those over 0.2 eV had the right sign in 93% of pairs. The only three in oxides (Ga₂O₃ and ZnO) were all about 0.4 eV too shallow (34 to 71% of their depth). HSE06's gaps of GaN and AlN are 8% too narrow, and the other hybrids' 5 to 16% too wide. Oxides' gaps may be further off.", "relaxation_energies": "Missed. 20 were too large by 0.17 eV on average (53% of the measured mean), as an offset and not a factor, and the other hybrids' were larger still. In GaN about 0.07 eV of that comes from how the measured ones are defined. Changes within a host were good to 28%, and those over 0.1 eV had the right sign in 96% of pairs. Ten phonon energies were 37% too low, largely as they leave out the ions beyond the cell.", "light": "Missed. All 16 energies were too low, by 0.45 eV on average (17%; DD-r²SCAN's missed by 12% and HISS's by 11%) and by up to 1.3 in ZnO, though changes over 0.2 eV within a host all had the right sign. Ten widths in GaN were within 11% on average, but their order was unreliable.", "cross_sections": "Missed badly. 30 of 44 got a value. The 16 that release under three times their relaxation energy were off by a median factor of 10, and by up to 10⁵. The other 14 were off by a median factor of about 6,000, and by up to 10¹⁰ or more, nearly all too low, as were all 7 at attractive centres.", "barriers": "Missed. The cross-sections' own had a value for only 11, which missed by 0.02 eV on average, or as much as their size. Of the 16 classical barriers on the curves, 8 were under 0.1 eV, and the rest were 0.12 to 2.3 eV. So a high barrier or a small cross-section here doesn't show that the real capture is slow."}, "known_error": "A random sample, of 69 levels of 25 defects, was repeated in HSE06 in a cell about twice as large, at one k-point. In gaps over 2 eV the levels moved by 0.3% of the gap on average, the relaxation energies by 1.5% of their mean and the barriers by 5% of theirs. In narrower gaps those were 1.3%, 7% and 27%, the last mostly in a few cases. Cross-sections typically moved under twofold, but at worst by over 10⁵ (in Ge). By the later, fuller set of those repeats, about one in nine distances between the minima, and one in seven Huang–Rhys factors, moved by 10% or more. Searching 26 crossings in all coordinates changed their barriers by about 20% of their mean, and lowered 5 by over 0.1 eV. In a small cell, VASP's HSE06 repeated 172 sums of the two relaxation energies to 0.3% of their mean in the wider gaps, and to 0.5% in the narrower. In one more it ended in another electronic state, and was 55% higher. A barrier that rests on an extended curve is rough. Searching 61 defects again, with three times the random moves, found a lower state at 7 of their 183 stable charges (4%).", "definitions": "Q is the mass-weighted distance along the straight line from the higher charge's minimum (x = 0) to the lower's (x = 1). A charge's relaxation energy is its energy at the other's structure above its own minimum. Its phonon energy is from the cell's curvature along Q about that minimum, and its Huang–Rhys factor counts the phonons in its relaxation. A barrier on the curves is the least classical energy at which the two states meet, with the carrier at its band's edge. Tunnelling or a crossing off the line can make a real activation energy far lower, and a repulsive centre's field adds to it. Marcus's is (released − λ)²/4λ, for the mean relaxation energy λ, where the two are within twofold. A capture is inverted if it releases more than the final charge's relaxation energy. Light's energies are vertical ones, between the level and that band's edge. They're given where they lie in the gap and both charges keep the carrier on the defect, and don't show that it glows. A width is at half height, for a Gaussian. It takes one vibration along the line for all those in the cell, and so is narrower than they would give wherever soft and stiff ones both take part. A cross-section is for direct capture by many phonons alone, into one final structure, and is the coefficient over √(3kT/m), with the density-of-states mass. It leaves out capture through excited or hydrogen-like states, other vibrations, Auger capture and light, so a real one can be far larger. The carrier is taken to be in its band, though many oxides trap holes by themselves. A host's atom between the sites, with an empty site beside it, has sometimes just swung aside by about 1 Å, with its bonds whole. A small v is a vacancy.", "notes_with_values_in_HSE06_unless_they_name_another_method": ["Some of these results are doubtful; see the notes after them."], "band_gap_eV": {"HSE06": 1.35, "DD-r²SCAN": 1.35, "HISS": 1.72, "r²SCAN": 0.96}, "level_above_valence_band_eV": {"HSE06": 1.32, "DD-r²SCAN": 1.23, "HISS": 1.5, "r²SCAN": 1.03}, "distance_between_the_minima_u½Å": {"HSE06": 2.5, "DD-r²SCAN": 2.45, "HISS": 2.55, "r²SCAN": 2.38}, "longest_move_of_an_atom_Å": {"HSE06": 0.19, "DD-r²SCAN": 0.19, "HISS": 0.2, "r²SCAN": 0.18}, "part_of_each_relaxation_energy_from_ions_beyond_the_cell_eV": 0.01, "states": [{"charge": -1, "net_spin_μB": 0, "structure_in_HSE06": "One Mg lies on a 4-fold site of Ga, with 3 As at 2.51 to 2.52 Å and 1 Ga at 2.95 Å. One Ga lies 0.42 Å from a 4-fold site of As, with 3 Ga at 2.39 Å and 1 Mg at 2.95 Å. Those two atoms are 2.95 Å apart.", "relaxation_energy_eV": {"HSE06": 0.24, "DD-r²SCAN": 0.24, "HISS": 0.3, "r²SCAN": 0.2}, "phonon_energy_meV": {"HSE06": 17, "DD-r²SCAN": 17, "HISS": 18, "r²SCAN": 16}, "Huang_Rhys_factor": {"HSE06": 14.0, "DD-r²SCAN": 13.0, "HISS": 16.0, "r²SCAN": 12.0}}, {"charge": -2, "net_spin_μB": 1, "structure_in_HSE06": "One Mg lies on a 4-fold site of Ga, with 3 As at 2.54 Å and 1 Ga at 2.64 Å. One Ga lies on a 4-fold site of As, with 3 Ga at 2.37 Å and 1 Mg at 2.64 Å. Those two atoms are 2.64 Å apart.", "relaxation_energy_eV": {"HSE06": 0.26, "DD-r²SCAN": 0.26, "HISS": 0.35, "r²SCAN": 0.22}, "phonon_energy_meV": {"HSE06": 20, "DD-r²SCAN": 20, "HISS": 23, "r²SCAN": 18}, "Huang_Rhys_factor": {"HSE06": 13.0, "DD-r²SCAN": 13.0, "HISS": 15.0, "r²SCAN": 11.0}}], "electron_capture": {"reaction": "Ga_As–Mg_Ga(-1) + e⁻ → Ga_As–Mg_Ga(-2)", "centre": "repulsive", "energy_released_eV": {"HSE06": 0.03, "DD-r²SCAN": 0.12, "HISS": 0.22, "r²SCAN": -0.07}, "barrier_on_the_curves_eV": {"HSE06": 0.05, "DD-r²SCAN": 0.02, "HISS": 0.01, "r²SCAN": 0.09}, "Marcus's_barrier_eV": {"HSE06": 0.05, "DD-r²SCAN": 0.02, "HISS": 0.01, "r²SCAN": 0.09}, "absorbed_light_that_frees_the_carrier_eV": {"HSE06": 0.28, "DD-r²SCAN": 0.36, "HISS": 0.52, "r²SCAN": 0.13}, "direct_multiphonon_cross_section_at_300_K_cm²": {"HSE06": 2.6e-19, "DD-r²SCAN": 1.5e-18, "HISS": 2.2e-18, "r²SCAN": 1.7e-20}, "its_range_among_the_hybrids_in_decades": 0.9, "in_HSE06": {"coupling_eV_per_u½Å": 0.0011, "coupling_taken_at": "Ga_As–Mg_Ga(-2)", "Sommerfeld_factor_at_300_K": 0.24, "coefficient_at_300_K_cm³_per_s": 1.2e-11, "cross_section_cm²": {"150 K": 5.7e-20, "450 K": 4.1e-19}, "its_activation_energy_near_300_K_eV": 0.04}}, "hole_capture": {"reaction": "Ga_As–Mg_Ga(-2) + h⁺ → Ga_As–Mg_Ga(-1)", "centre": "attractive", "energy_released_eV": {"HSE06": 1.32, "DD-r²SCAN": 1.23, "HISS": 1.5, "r²SCAN": 1.03}, "barrier_on_the_curves_eV": {"HSE06": "over 2.5", "DD-r²SCAN": "over 2.5", "HISS": "over 2.5", "r²SCAN": 2.44}, "Marcus's_barrier_eV": {"HSE06": 1.11, "DD-r²SCAN": 0.97, "HISS": 1.07, "r²SCAN": 0.8}, "emitted_light_eV": {"HSE06": 1.07, "DD-r²SCAN": 0.99, "HISS": 1.2, "r²SCAN": 0.83}, "its_width_at_0_K_eV": {"HSE06": 0.16, "DD-r²SCAN": 0.15, "HISS": 0.18, "r²SCAN": 0.14}, "doubts_on_the_cross_section": "In HSE06 the capture releases over three times its relaxation energy, where one vibration gives far too little, and other routes usually take over. An attractive centre often captures much faster through its hydrogen-like states.", "direct_multiphonon_cross_section_at_300_K_cm²": {"HSE06": "under 1e-24", "DD-r²SCAN": "under 1e-24", "HISS": "under 1e-24", "r²SCAN": "under 1e-24"}, "in_HSE06": {"coupling_eV_per_u½Å": 0.012, "coupling_taken_at": "Ga_As–Mg_Ga(-1)", "Sommerfeld_factor_at_300_K": 8.7}}, "agreement_between_methods": {"the_level_lies": {"in the gap's upper half": "HSE06, DD-r²SCAN and HISS", "outside the gap": "r²SCAN"}, "the_lower_barrier_on_the_curves_is": {"the electron's": "HSE06, DD-r²SCAN, HISS and r²SCAN"}, "the_electron's_capture_is": {"not inverted": "HSE06, DD-r²SCAN, HISS and r²SCAN"}, "the_hole's_capture_is": {"inverted": "HSE06, DD-r²SCAN, HISS and r²SCAN"}, "range_of_λ_among_the_hybrids_as_percent_of_its_mean": 27}, "atoms_in_HSE06": {"orbital_that_takes_the_carrier": "By Löwdin's projections at x = 0.5 and one k-point, which can make like atoms differ, it has 48% on Ga1 (mostly p) and 7% on Mg1 (mostly p), and 6% on the half of the atoms that is furthest from the defect.", "bonds_and_near_distances_that_change_most_Å_from_-1_to_-2": ["Mg1–Ga1 2.952 → 2.638", "As1–Mg1 2.514 → 2.543", "Ga4–Ga1 2.393 → 2.367", "Ga3–Ga1 2.393 → 2.367", "As3–Ga6 2.448 → 2.423", "As2–Ga5 2.448 → 2.423"], "columns": "atom | place at x = 0, in Å from the defect's middle | move to x = 1, in Å | moments at x = 0 and 1, in μB | Bader charges likewise", "nearest_atoms": ["Mg1 | -0.86 -0.84 -0.86 | 0.08 0.06 0.08 | 0.00 0.17 | 1.53 1.52", "Ga1 | 0.86 0.84 0.86 | -0.11 -0.10 -0.11 | 0.00 0.37 | -0.10 -0.39", "Ga2 | 2.01 -0.91 2.01 | -0.02 0.06 -0.02 | 0.00 0.04 | 0.53 0.54", "Ga3 | -0.92 1.98 1.99 | 0.07 0.00 0.00 | 0.00 0.04 | 0.53 0.53", "Ga4 | 1.99 1.98 -0.92 | 0.00 0.00 0.08 | 0.00 0.04 | 0.53 0.53", "As1 | -2.25 0.72 -2.25 | 0.00 -0.05 0.00 | 0.00 0.02 | -1.10 -1.06", "As2 | 0.72 -2.24 -2.24 | -0.04 -0.01 -0.02 | 0.00 0.03 | -1.09 -1.06", "As3 | -2.24 -2.24 0.72 | -0.02 -0.02 -0.04 | 0.00 0.03 | -1.09 -1.06", "Ga5 | -0.76 -3.62 -3.62 | 0.00 -0.02 -0.01 | 0.00 0.01 | 0.81 0.81", "Ga6 | -3.62 -3.62 -0.76 | -0.01 -0.02 0.00 | 0.00 0.01 | 0.81 0.81"]}, "curves_in_HSE06": {"columns": "x | Q in u½Å | the cell's energy in eV above its own minimum, of Ga_As–Mg_Ga(-1) | of Ga_As–Mg_Ga(-2). Brackets mark a point that the curve leaves out, as one charge's electrons are changing their state there or before it, and a dash one that wasn't obtained.", "points": ["-3.58 | -8.94 | 2.584 | –", "-2.60 | -6.50 | 1.394 | –", "-1.69 | -4.21 | 0.595 | (1.306)", "-0.79 | -1.98 | 0.134 | 0.705", "0.00 | 0.00 | 0.000 | 0.249", "0.25 | 0.62 | 0.013 | 0.146", "0.50 | 1.25 | 0.055 | 0.068", "0.75 | 1.87 | 0.126 | 0.018", "1.00 | 2.50 | 0.228 | 0.000", "1.71 | 4.27 | 0.723 | 0.175", "2.27 | 5.68 | 1.411 | 0.653", "2.78 | 6.94 | 2.353 | 1.457", "3.24 | 8.10 | 3.644 | 2.666"]}, "host_crystal": {"primitive_cell_Å": ["2.8340 -2.8341 0.0000", "-2.8340 0.0000 -2.8340", "2.8340 2.8341 0.0000"], "supercell_matrix": [[3, 6, 3], [3, 0, 3], [3, 0, -3]], "nearest_image_Å": 17, "means_over_directions_in_r²SCAN": {"optical_permittivity": 11.67, "static_permittivity": 13.6, "mean_longitudinal_optical_phonon_meV": 36}, "masses_of_one_band_and_valley_in_HSE06": {"electron": {"density_of_states": 0.061, "harmonic_mean": 0.061}, "hole": {"density_of_states": 0.58, "harmonic_mean": 0.13}}}, "notes_on_the_results": {"notes_with_values_in_HSE06_unless_they_name_another_method": ["In the search for starts this pair at -2 lay above its separated parts at every Fermi level, so there it isn't bound, and would last only while they can't move.", "In HSE06, DD-r²SCAN and HISS the bound on the hole's barrier holds only on this straight line. Two parabolas with the mean relaxation energy would cross at under half that height, so a bent path may be far lower.", "In r²SCAN the level lies outside the gap, so one of the two charges would give up its carrier to a band.", "In this host bonds that should be equal can come out slightly unequal. "]}, "run_times": ["HSE06 relaxation and search for lower electronic states in our DFT code, 3 runs (216 atoms): 28 to 37 s each on one H100.", "HSE06 in our DFT code: both charges' relaxations, the points of both curves, and the searches for lower electronic states (216 atoms): 217 s on one H100.", "HSE06 relaxation of the perfect supercell, and band edges in the primitive cell, in our DFT code (216 atoms): 13 s on one H200.", "HSE06 electron–phonon couplings with the band edges in our DFT code (216 atoms): 183 s on one H100.", "DD-r²SCAN in our DFT code: both charges' relaxations, the points of both curves, and the searches for lower electronic states (216 atoms): 389 s on one H100.", "DD-r²SCAN relaxation of the perfect supercell, and band edges in the primitive cell, in our DFT code (216 atoms): 17 s on one H100.", "HISS in our DFT code: both charges' relaxations, the points of both curves, and the searches for lower electronic states (216 atoms): 279 s on one H100.", "HISS relaxation of the perfect supercell, and band edges in the primitive cell, in our DFT code (216 atoms): 24 s on one H100.", "r²SCAN in our DFT code: both charges' relaxations, the points of both curves, and the searches for lower electronic states (216 atoms): 2,252 s on 32 vCPUs (AMD EPYC 9755).", "r²SCAN relaxation of the perfect supercell, and band edges in the primitive cell, in our DFT code (216 atoms): 34 s on 32 vCPUs (AMD EPYC)."]}